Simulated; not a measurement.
{"formula": "SrMgSnSe4", "space_group": "Fdd2", "property": "the gap and the moments in a hybrid functional", "method": {"name": "a hybrid functional, starting from the crystal as relaxed in r²SCAN+rVV10", "program": "dft", "settings": {"hybrid": "r2SCANh"}, "run_in": "r²SCANh", "as_run": ["The DFT code calculated the crystal as relaxed in r²SCAN+rVV10, with no atom moved, in r²SCANh, which has 10% exact exchange at every range, with the rest of exchange and correlation from r²SCAN."], "in_general": "Bands and any moments are made self-consistent in the hybrid from the ground state's magnetic order, with atoms held and without spin–orbit coupling. The less a crystal screens, the more exact exchange it needs. In our tests against 125 nonmagnetic solids' measured gaps, HSE06 was mostly nearer where PBE0 gave under 5 eV, which averaged 0.5 too wide. PBE0 was nearer above. Beyond 6.5 eV both fell short. The DFT code gives the levels and the moments, and our own scripts find the band edges among them."}, "notes": ["The DFT code calculated the crystal as relaxed in r²SCAN+rVV10, with no atom moved, in r²SCANh, which has 10% exact exchange at every range, with the rest of exchange and correlation from r²SCAN."], "values": {"band_gap_by_r²SCANh_in_eV": 2.97}, "structure": {"cell": {"a": 21.787, "b": 21.918, "c": 13.425}, "sites": [["Sr", "8a", 0, 0, 0], ["Sr", "8a", 0, 0, 0.496], ["Sr", "16b", 0.0018, 0.2473, 0.9976], ["Mg", "16b", 0.0732, 0.3745, 0.283], ["Mg", "16b", 0.1126, 0.3764, 0.7501], ["Sn", "16b", 0.0693, 0.1252, 0.2067], ["Sn", "16b", 0.1151, 0.1246, 0.7473], ["Se", "16b", 0.0319, 0.1232, 0.8767], ["Se", "16b", 0.0328, 0.3758, 0.6137], ["Se", "16b", 0.037, 0.3743, 0.1026], ["Se", "16b", 0.0389, 0.1268, 0.3875], ["Se", "16b", 0.1231, 0.2147, 0.6286], ["Se", "16b", 0.1236, 0.0365, 0.6249], ["Se", "16b", 0.124, 0.0348, 0.1288], ["Se", "16b", 0.1241, 0.2146, 0.1257]], "relaxed_in": "r²SCAN+rVV10", "starting_structure": "a measured one from the Crystallography Open Database"}, "notes_on_the_results": {"notes": ["Band gap (r²SCANh): 2.97 eV, direct, at Γ. r²SCAN+rVV10's own gap is 2.40 eV, and direct."]}, "run_times": {"this_calculation": ["r²SCANh single point with band energies (56 atoms, 4 k-points, bands at 3 k-points): 4.1 min on 32 vCPUs (AMD EPYC)."]}}